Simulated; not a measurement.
{"formula": "FePd2Ag", "space_group": "R-3m", "property": "relaxed structure and formation energy", "method": {"name": "r²SCAN", "program": "dft", "known_error": "On magnetic metals in our tests, it missed measured formation enthalpies by 0.08 eV per atom and volumes by 2% on average. Its competing phases and elements may have used any of our builds. Put on one zero, their energies agreed within 0.13 meV per atom in nine of ten, but about one magnetic run in fifty ended in another state."}, "notes": ["A learned potential took the relaxation's first steps, and DFT finished it. No distortion of lower symmetry was looked for, except any that an order of spins or orbitals brings, so the crystal may be unstable against one.", "The hull is built from a list of measured and predicted phases of these elements, in the same method. Most of those were relaxed by a learned potential and then loosely by DFT, which in a few left the potential's cell as it was.", "In our tests the cohesive energies of 22 transition metals missed by 0.4 eV per atom on average, and a compound carries its elements' errors in proportion.", "The states at the Fermi level are averaged over about 0.1 eV.", "The formation energy is relative to ferromagnetic bcc Fe, fcc Pd (ferromagnetic in r²SCAN, unlike the real metal; the moments lower that metal by about 10 meV per Pd atom) and fcc Ag.", "Our list of phases has no other structure of this formula, so none was compared.", "r²SCAN puts the magnetic metals Cr, Fe and Co too low in energy beside many of their compounds, so one that has been made can seem unstable, most of all where that element is among its competing phases. In our tests, the formation energies of CoSb, Co₂P, Zr₂Co, HfCo₂, FeGe, FeSi and Cr₃Si lay about 0.1 to 0.2 eV per atom above measured ones, but those of Pt's alloys with Cr or Fe (CrPt₃, FePt, FePt₃ and Fe₃Pt) lay about as far below.", "r²SCAN can give a metal moments that are too large, or that the real one lacks, and can choose the wrong order."], "caution": "Some of these results are doubtful; see the notes after them.", "values": {"formation_energy_eV_per_atom": -0.076, "energy_above_hull_meV_per_atom": 50, "cohesive_energy_eV_per_atom": 4.01, "band_gap_eV": 0.0, "states_at_fermi_level_per_eV_per_atom": 0.55, "unenhanced_sommerfeld_coefficient_mJ_per_K2_per_mol_of_atoms": 1.29, "density_g_per_cm3": 10.48, "volume_Å3_per_atom": 14.92, "magnetic_order": "ferromagnetic", "kind_of_order_is_decided_in_this_method": false, "net_moment_μB_per_formula_unit": 3.7, "dimensions_of_bonding": 3, "is_polar": false, "nearest_neighbours_Å": {"Fe–Pd": 2.61, "Ag–Ag": 2.79}, "neighbours": {"Fe": "6 Pd at 2.61 Å and 6 Fe at 2.79 Å [cuboctahedron]", "Pd": "3 Fe at 2.61 Å, 6 Pd at 2.79 Å and 3 Ag at 2.87 Å [cuboctahedron]", "Ag": "6 Ag at 2.79 Å and 6 Pd at 2.87 Å [cuboctahedron]"}, "lowest_mixture_of_other_formulas": [{"formula": "FePd2", "space_group": "I4/mmm", "share_of_atoms": 0.6, "formation_energy_eV_per_atom": -0.161, "structure_is_from": "Alexandria"}, {"formula": "PdAg3", "space_group": "P4/mmm", "share_of_atoms": 0.333, "formation_energy_eV_per_atom": -0.075, "structure_is_by_analogy": true}, {"formula": "Fe3Pd", "space_group": "P4/nmm", "share_of_atoms": 0.067, "formation_energy_eV_per_atom": -0.07, "structure_is_from": "our own calculations"}], "energy_above_that_mixture_meV_per_atom": 50}, "structure": {"cell": {"a": 2.788, "c": 26.609}, "sites": [["Fe", "3a", 0, 0, 0], ["Pd", "6c", 0, 0, 0.2561], ["Ag", "3b", 0, 0, 0.5]], "relaxed_in": "r²SCAN", "before_relaxation": {"source": "a calculated one from the Alexandria database", "space_group": "R-3m", "cell": {"a": 2.815, "c": 26.768}, "sites": [["Fe", "3a", 0, 0, 0], ["Pd", "6c", 0, 0, 0.2564], ["Ag", "3b", 0, 0, 0.5]]}}, "notes_on_the_results": {"notes": ["The magnetic order is undecided, since the lowest states are too close to rank with confidence."]}, "run_times": {"relaxation_and_ground_state": ["The learned potential PET-OMat, first guess at the structure, which DFT may not use (4 atoms): 9 s on 4 vCPUs (AMD EPYC).", "r²SCAN single point, 8 runs: from 7 s (4 atoms, 169 k-points, spin-polarised) to 21 s (4 atoms, 1,600 k-points, spin-polarised, light settings) on 4 vCPUs (Intel Xeon), summing to 1.9 min.", "r²SCAN single point, 5 runs (spin-polarised): from 18 s (8 atoms, 1,728 k-points) to 83 s (16 atoms, 400 k-points) on 16 vCPUs (Intel Xeon), summing to 4.5 min.", "r²SCAN relaxation (4 atoms, 784 k-points, spin-polarised, 6 steps): 31 s on 4 vCPUs (Intel Xeon).", "r²SCAN relaxation, 4 runs (spin-polarised): from 25 s (4 atoms, 3,456 k-points, 6 steps) to 34 s (16 atoms, 400 k-points, 4 steps) on 16 vCPUs, summing to 2.0 min.", "r²SCAN single point, 3 runs (8 atoms, spin-polarised): from 16 s (392 k-points, light settings) to 34 s (800 k-points) on 16 vCPUs (Intel Xeon), summing to 71 s.", "r²SCAN relaxation (8 atoms, 320 k-points, spin-polarised, 10 steps): 60 s on 16 vCPUs (AMD EPYC).", "r²SCAN single point with band energies (4 atoms, 3,456 k-points, bands at 338 k-points, spin-polarised): 24 s on 16 vCPUs (Intel Xeon).", "Together these used 2.6 vCPU-hours."]}}